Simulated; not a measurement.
{"formula": "Ca5Ag4Au", "space_group": "P4/mmm", "property": "relaxed structure and formation energy", "method": {"name": "r²SCAN", "program": "dft", "known_error": "On alloys and other crystals with few anions or none in our tests, it missed measured formation enthalpies by 0.05 eV per atom and volumes by 1.5% on average. Its competing phases and elements may have used any of our builds. Put on one zero, their energies agreed within 0.13 meV per atom in nine of ten, but about one magnetic run in fifty ended in another state."}, "notes": ["A learned potential took the relaxation's first steps, and DFT finished it. No distortion of lower symmetry was looked for, except any that an order of spins or orbitals brings, so the crystal may be unstable against one.", "The values with spin–orbit coupling rest on a further run, with no atom moved. All the others leave it out.", "The hull is built from a list of measured and predicted phases of these elements, in the same method. Most of those were relaxed by a learned potential and then loosely by DFT, which in a few left the potential's cell as it was.", "In our tests the cohesive energies of 22 transition metals missed by 0.4 eV per atom on average, and a compound carries its elements' errors in proportion.", "The states at the Fermi level are averaged over about 0.1 eV.", "A label such as Ca1 counts that element's sites, in the structure's order.", "The formation energy is relative to fcc Ca, fcc Ag and fcc Au.", "Our list of phases has no other structure of this formula, so none was compared."], "structure": {"cell": {"a": 3.672, "c": 18.323}, "sites": [["Ca", "1a", 0, 0, 0], ["Ca", "2g", 0, 0, 0.2016], ["Ca", "2g", 0, 0, 0.405], ["Ag", "2h", 0.5, 0.5, 0.1009], ["Ag", "2h", 0.5, 0.5, 0.3019], ["Au", "1d", 0.5, 0.5, 0.5]], "relaxed_in": "r²SCAN", "before_relaxation": {"source": "a calculated one from the Alexandria database", "space_group": "P4/mmm", "cell": {"a": 3.718, "c": 18.3}, "sites": [["Ca", "1a", 0, 0, 0], ["Ca", "2g", 0, 0, 0.2015], ["Ca", "2g", 0, 0, 0.4044], ["Ag", "2h", 0.5, 0.5, 0.1009], ["Ag", "2h", 0.5, 0.5, 0.3016], ["Au", "1d", 0.5, 0.5, 0.5]]}}, "values": {"formation_energy_eV_per_atom": -0.388, "energy_above_hull_meV_per_atom": 31, "cohesive_energy_eV_per_atom": 2.92, "band_gap_eV": 0.0, "states_at_fermi_level_per_eV_per_atom": 0.76, "unenhanced_sommerfeld_coefficient_mJ_per_K2_per_mol_of_atoms": 1.8, "density_g_per_cm3": 5.57, "volume_Å3_per_atom": 24.7, "magnetic_order": "none", "formation_energy_with_spin_orbit_eV_per_atom": -0.39, "band_gap_with_spin_orbit_eV": 0.0, "states_at_fermi_level_with_spin_orbit_per_eV_per_atom": 0.75, "dimensions_of_bonding": 3, "is_polar": false, "nearest_neighbours_Å": {"Ca–Au": 3.13, "Ca–Ag": 3.18}, "neighbours": {"Ca1": "8 Ag at 3.19 Å and 6 Ca (4 at 3.67 and 2 at 3.69 Å)", "Ca2": "8 Ag (4 at 3.18 and 4 at 3.19 Å) and 6 Ca (4 at 3.67, 1 at 3.69 and 1 at 3.73 Å)", "Ca3": "4 Au at 3.13 Å, 4 Ag at 3.21 Å and 6 Ca (1 at 3.48, 4 at 3.67 and 1 at 3.73 Å)", "Ag1": "8 Ca at 3.19 Å and 6 Ag (4 at 3.67, 1 at 3.68 and 1 at 3.70 Å)", "Ag2": "8 Ca (4 at 3.18 and 4 at 3.21 Å), 1 Au at 3.63 Å and 5 Ag (4 at 3.67 and 1 at 3.68 Å)", "Au": "8 Ca at 3.13 Å and 2 Ag at 3.63 Å"}, "shortest_distances_of_other_pairs_Å": {"Au–Au": 3.67}, "lowest_mixture_of_other_formulas": [{"formula": "CaAg", "space_group": "Pnma", "share_of_atoms": 0.6, "formation_energy_eV_per_atom": -0.308, "structure_is_by_analogy": true}, {"formula": "Ca2AgAu", "space_group": "Pmc2_1", "share_of_atoms": 0.4, "formation_energy_eV_per_atom": -0.586, "structure_is_from": "OQMD"}], "energy_above_that_mixture_meV_per_atom": 31}, "notes_on_the_results": {"notes": ["The CaAg in the mixture lies 2 meV per atom below a measured form, which is in space group Cmcm (COD 1509163).", "The relaxed crystal is itself among the listed phases, one from Alexandria.", "No lower state came from starting with parallel or opposed spins."]}, "run_times": {"relaxation_and_ground_state": ["The learned potential PET-MAD, first guess at the structure, which DFT may not use (10 atoms): 15 s on 4 vCPUs (AMD EPYC).", "r²SCAN single point, 13 runs: from 10 s (10 atoms, 128 k-points, light settings) to 38 s (20 atoms, 64 k-points, spin-polarised, light settings) on 4 vCPUs (AMD EPYC), summing to 4.4 min.", "r²SCAN single point (20 atoms, 81 k-points, spin-polarised, light settings): 12 s on 16 vCPUs (AMD EPYC).", "r²SCAN relaxation (10 atoms, 144 k-points, 4 steps): 22 s on 4 vCPUs (AMD EPYC).", "r²SCAN relaxation (10 atoms, 392 k-points, 4 steps): 13 s on 16 vCPUs (AMD EPYC).", "r²SCAN single point with band energies (10 atoms, 256 k-points, bands at 124 k-points): 14 s on 16 vCPUs (AMD EPYC).", "r²SCAN single point with density of states (10 atoms, 98 k-points, 784-point k-mesh for the density of states): 30 s on 4 vCPUs (AMD EPYC).", "r²SCAN+SOC single point with density of states (10 atoms, 98 k-points, 784-point k-mesh for the density of states): 31 s on 16 vCPUs (AMD EPYC).", "Together these used 41 vCPU-minutes."]}}